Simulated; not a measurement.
{"property": "binding of a point defect to a dislocation", "host": "Ge", "host_structure": "diamond-cubic", "dislocation": "90° Shockley partial", "burgers_vector": "1/6⟨112⟩, 2.32 Å long", "line": "⟨110⟩", "glide_plane": "{111}", "form": "glide set, with the single-period reconstruction, which in r²SCAN lies 0.05 eV/Å above the lowest form found", "defect": "interstitial O", "series": ["Interstitials at the 90° Shockley partial (single period) in Ge, by defect", "Interstitial O at the dislocations of Ge, by dislocation", "Interstitial O at the 90° Shockley partial (single period) in diamond-cubic elements, by host"], "definition": "The defect's energy in the perfect crystal less that at its best place found at the core, each over the same cell without it, so that a positive value means attraction. The defect is defined by the atoms added and removed, and may take any shape. The main value has the Fermi level at the middle of each method's own gap, and on each side the charge that HSE06 makes stable there, among those found. The cores' own bands keep their filling.", "cell": "A periodic cell of 576 atoms, 16.1 Å long along the line, has two straight dislocations of opposite sign, joined by a ribbon of intrinsic stacking fault. Each lies 20 Å from the nearest other, and the cell was strained to cancel its mean stress, except along the line. One dislocation takes the defect.", "method": "Plane-wave PAW DFT in our DFT code, at 0 K, with no vibrations or spin–orbit coupling. Every run has a cutoff of 330 eV (the middle of its fade, and below the program's default for many elements), with our DFT code's larger frozen core for Ge, and Gaussian smearing of 0.01 eV. r²SCAN relaxed the structures, at its own lattice. The values in HSE06 and a dielectric-dependent r²SCAN hybrid (5.6% exact exchange, which is 1/ε∞ in r²SCAN) are single points on those. Each supercell's energy follows our DFT code's search for lower electronic states, magnetic ones included. The reference is a perfect supercell of 576 atoms with the same length along the line. Forces are under 0.02 eV/Å, at the k-point (¼, ¼, ¼). Charged cells have Kumagai and Oba's correction, with r²SCAN's static permittivity (a mean of 17.7), and the two cells are aligned by the potential at the atoms farthest from the cores. A charge counts only where our own test finds its carriers bound to the defect, and not spread through the cell or along a core. A carrier that only a hybrid's own relaxation would trap is missed.", "search": "At the core the learned potential PET-MAD made 96 relaxations, from unlike hollows and other places and from random leaps. At each charge of the main search another learned potential relaxed 76 starts. In 48 more in all, the interstitial had changed places with a near atom. DFT relaxed 7 structures: the lowest of those, and at other charges its own lowest. The perfect crystal was searched likewise, with 2 in DFT.", "known_errors": "This kind of calculation missed its small check against measurements. In Si, r²SCAN binds neutral O 44% and neutral B 90% more strongly than measured, and neutral Au 53% more weakly, though measurements average over sites. A weaker check of sites, mostly against images of nitride alloys, passed with 9 of 10: in eight cases in GaN, AlN and diamond (four from one experiment) r²SCAN puts the solute on the observed side of the core, as its size alone would, and in GaN it picks the dislocation that gathers more Al, but not the one that gathers more Mg. Binding energies in other hosts, and the charge levels, are unchecked. In 15 repeats, a cell with 1.8 times the atoms changed r²SCAN's binding by 0.025 eV (3%) on average, and by up to 0.08 eV (20%) for a charged dopant in GaAs. In 5, a longer line changed it by 0.016 eV (1%) on average. In 29 random cases, two searches from different seeds, one twice as wide and neither with exchanges of atoms, gave main values within 0.05 eV in 25. For a vacancy and an interstitial in SiC they differed by 0.6 and 0.7 eV (19 and 66%). In 6 cases the energy at some charge differed by over 0.1 eV, so the other charges and the levels are less sure. On 67 bindings in 14 semiconductors, r²SCAN in VASP differed by 0.024 eV (2%) on average, and at most by 0.18 eV (43%), for Cu in InP. That leaves out five in which VASP ended in another spin state, and those in which it gave no value. In 58 tests of r²SCAN, PBEsol and RPBE on small cells, these settings gave forces within 0.5% of those at 600 eV with the default cores.", "doubts": ["Some of these results are doubtful; see the notes after them."], "charge": {"at_the_core": 0, "in_the_perfect_crystal": 0}, "binding_energy_eV": {"r²SCAN": 0.9, "HSE06": 0.91, "dielectric-dependent r²SCAN hybrid": 0.91}, "agreement": "All find attraction. They span 0.01 eV, or 1% of their mean size.", "by_charge": {"+2": {"r²SCAN at the core": "leaves holes in a band", "r²SCAN in the perfect crystal": "not calculated"}, "0": {"r²SCAN at the core": "2 Ge at 1.79–1.81 Å, 0.0 μB", "r²SCAN in the perfect crystal": "2 Ge at 1.77 Å, 0.0 μB", "binding_eV": {"r²SCAN": 0.9, "HSE06": 0.91}}, "−2": {"r²SCAN at the core": "leaves electrons in a band", "r²SCAN in the perfect crystal": "not calculated"}}, "charge_levels": {"about": "Transitions between the charges that count, in eV above the perfect crystal's valence edge, so with no shallow, hydrogen-like ones. HSE06 has only the charges that r²SCAN makes stable in or near its gap, at the core or in the crystal. The core's are given only within the window in which the clean core stays neutral, as judged by the clean array's bands and by opening a bond to trap two carriers.", "r²SCAN": {"crystal's_gap": 0.34, "in_the_perfect_crystal": "none found", "window": [0.02, 0.25], "at_the_core": "none found", "binding_eV_with_the_Fermi_level_at_the_window's_ends": [0.9, 0.9]}, "HSE06": {"crystal's_gap": 0.77, "in_the_perfect_crystal": "none found", "window": [0.04, 0.61], "at_the_core": "none found", "binding_eV_with_the_Fermi_level_at_the_window's_ends": [0.91, 0.91]}}, "by_place": {"about": "r²SCAN's binding at each unlike place that it relaxed, with the charge 0 there and in the perfect crystal. ", "columns": ["x from the core's middle (Å)", "y", "the clean site's volume (% over the crystal's)", "nearest atoms", "binding (eV)"], "rows": [[-1.0, 0.4, 1.8, "2 Ge at 1.79–1.81 Å", 0.9], [1.4, 0.3, 2.3, "2 Ge at 1.79–1.81 Å", 0.87], [-0.3, 2.5, 4.8, "2 Ge at 1.79 Å", 0.8], [1.0, 2.5, 5.3, "2 Ge at 1.78–1.79 Å", 0.66]]}, "structures_in_r²SCAN": {"about": "Of the main states. Atoms are given in Å from the guest, with z along the line, and at the core y normal to {111}. The crystal's nearest neighbours are 2.46 Å apart. An interstitial's clean site is the six nearest atoms of the clean cell. A Löwdin charge depends on its basis, and suits only a comparison of the two places.", "clean_core": {"period_ang": 4.02, "in_8.03_ang_of_line": {"rings_of_3_4_5_or_7_atoms": {"5": 2, "7": 6}, "atoms_without_their_four_usual_neighbours": {}}, "shortest_and_longest_bonds_ang": {"Ge–Ge": [2.4, 2.56]}, "least_and_greatest_bond_angle_deg": [96, 134]}, "at_the_core": {"ang_from_the_core's_middle": 1.1, "side": "level with its middle", "clean_site's_Voronoi_volume_percent_over_the_crystal's": 1.8, "electron's_potential_energy_at_the_clean_site_over_the_far_atoms'_eV": -0.01, "nearest_atoms": "2 Ge at 1.79–1.81 Å", "host_atoms_that_moved_over_0.3_bonds": 0, "Lowdin_charge_e": -0.72, "moment_added_to_the_cell_muB": 0.0, "atoms": ["O 0.00 0.00 0.00", "Ge 0.16 -1.21 -1.31", "Ge -1.15 0.05 1.40", "Ge -0.73 2.46 1.55", "Ge -1.07 -0.13 -3.04", "Ge 0.02 -1.12 3.12", "Ge 2.37 -1.09 2.06", "Ge 3.41 -0.14 -0.03", "Ge 2.52 -1.15 -2.05", "Ge -0.67 2.30 -2.55", "Ge -0.39 -3.49 -0.60", "Ge -1.85 3.18 -0.54", "Ge -3.48 -0.86 1.30", "Ge 3.02 2.31 -0.34", "Ge 1.75 3.08 1.64", "Ge 1.76 3.06 -2.39"]}, "in_the_perfect_crystal": {"nearest_atoms": "2 Ge at 1.77 Å", "host_atoms_that_moved_over_0.3_bonds": 0, "Lowdin_charge_e": -0.75, "moment_added_to_the_cell_muB": 0.0, "relaxation_volume_from_the_cell's_pressure_ang3": 13.6, "atoms": ["O 0.00 0.00 0.00", "Ge -0.51 -1.67 -0.28", "Ge -0.51 1.67 -0.28", "Ge 1.84 2.26 -0.31", "Ge 0.64 -2.26 1.78", "Ge 0.62 -2.17 -2.37", "Ge -1.76 2.17 1.75", "Ge 2.88 1.24 1.68", "Ge 2.88 -1.24 1.69", "Ge -1.74 2.09 -2.35", "Ge -2.92 -2.09 -0.30", "Ge 2.89 -1.23 -2.29", "Ge 2.89 1.25 -2.30", "Ge -0.55 1.22 3.68", "Ge -0.56 -1.25 3.68"]}}, "notes_on_the_results": {"doubts": ["Our DFT code warned of gap_may_close in HSE06 and the dielectric-dependent r²SCAN hybrid."]}, "run_times": ["r²SCAN relaxation of the host alone in the dipole's cell, with a search for lower electronic states, in our DFT code (576 atoms): 386 s on 32 vCPUs (AMD EPYC).", "a search of a defect's sites and shapes, with the learned potential PET-MAD, 2 runs (576 atoms): 338 to 339 s each on 16 vCPUs (AMD EPYC, Intel Xeon).", "r²SCAN relaxation of the defect in the dipole's cell, with a search for lower electronic states, in our DFT code, 7 runs (577 atoms): 31 to 95 s each on one H100.", "relaxations with a learned potential, and not DFT, 8 runs (577 atoms): 5 to 19 s each on one shared H100.", "HSE06 single point of the defect in the dipole's cell, with a search for lower electronic states, in our DFT code (577 atoms): 55 s on one H100.", "HSE06 single point of the host alone in the dipole's cell, with a search for lower electronic states, in our DFT code (576 atoms): 48 s on one H200.", "r²SCAN relaxation of carriers that the clean core traps, in the dipole's cell, with a search for lower electronic states, in our DFT code, 2 runs (576 atoms): 402 to 1,248 s each on 32 vCPUs (AMD EPYC).", "dielectric-dependent r²SCAN hybrid single point of the defect in the dipole's cell, with a search for lower electronic states, in our DFT code (577 atoms): 69 s on one H100.", "dielectric-dependent r²SCAN hybrid single point of the host alone in the dipole's cell, with a search for lower electronic states, in our DFT code (576 atoms): 57 s on one H200.", "r²SCAN relaxation of the host alone in the perfect supercell, with a search for lower electronic states, in our DFT code (576 atoms): 359 s on 32 vCPUs (AMD EPYC).", "r²SCAN relaxation of the defect in the perfect supercell, with a search for lower electronic states, in our DFT code, 2 runs (577 atoms): 594 to 640 s each on 32 vCPUs (AMD EPYC).", "HSE06 single point of the defect in the perfect supercell, with a search for lower electronic states, in our DFT code (577 atoms): 53 s on one H100.", "HSE06 single point of the host alone in the perfect supercell, with a search for lower electronic states, in our DFT code (576 atoms): 46 s on one H200.", "dielectric-dependent r²SCAN hybrid single point of the defect in the perfect supercell, with a search for lower electronic states, in our DFT code (577 atoms): 60 s on one H200.", "dielectric-dependent r²SCAN hybrid single point of the host alone in the perfect supercell, with a search for lower electronic states, in our DFT code (576 atoms): 62 s on one H200."]}